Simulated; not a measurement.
{"formula": "IrPtZn6", "space_group": "Pmm2", "property": "orbital make-up of the electronic states", "method": {"name": "r²SCAN, with Löwdin's projections of the states", "program": "our DFT code", "known_error": "In our tests on 61 crystals, our DFT code and VASP agreed within 0.05 eV on a centre and 1 point on a share nine times in ten, but another choice of orbitals often changes a share by 10 to 60% of itself, and typically moves a centre by 0.1 eV, or by 0.3 for an early metal's d and 0.7 for a metal's p."}, "notes": ["Our DFT code projects the states on free atoms' orbitals, made orthogonal by Löwdin's method, and our own script averages over energy, so counts and shares are approximate.", "A shell's centre is the mean energy of the middle 80% of its filled states, over all its element's atoms, and its marks are the means around their 10% and 90% points. Its count includes its share of the bonds, so a formally empty shell has one too.", "In our tests against measurement (in arXiv:1505.05245 and arXiv:2007.11150), r²SCAN put the d states of Zn and Cd 1.6 to 3.2 eV too high.", "Energies are from the Fermi level, and states are counted down to −12 eV, or −17 for Zn 3d. A shell may have gaps between its marks, so its centre is a mean and needn't be a level. Weight in a distant band can pull a mark far out, and the centre too.", "Densities of states are of both spins, and are converged to about 5%, except beside narrow peaks and in dips. Those at the Fermi level are averaged over about 0.1 eV, so beside a steep edge they take in its tail.", "These states are calculated without spin–orbit coupling, which would split Ir 5d and Pt 5d."], "caution": "Some of these results are doubtful; see the notes after them.", "values": {"filled_shells": {"Ir 5d": {"electrons_per_atom": 8.6, "centre_eV": -2.71, "lower_mark_eV": -5.7, "upper_mark_eV": -1.2}, "Pt 5d": {"electrons_per_atom": 9.4, "centre_eV": -3.75, "lower_mark_eV": -6.4, "upper_mark_eV": -2.2}, "Zn 3d": {"electrons_per_atom": 10.0, "centre_eV": -7.71, "lower_mark_eV": -8.4, "upper_mark_eV": -7.0}}, "states_at_the_fermi_level_per_eV_per_atom": 0.29, "mean_states_per_eV_per_atom_in_ranges_from_the_fermi_level": {"−1.5 to 0 eV": 0.31, "−0.3 to 0 eV": 0.31, "0 to 0.3 eV": 0.26, "0 to 1.5 eV": 0.26}, "shares_at_the_fermi_level_percent": {"Ir 5d": 21, "Pt 5d": 9, "Zn 3d": 2, "the rest": 68}, "states_at_the_fermi_level_per_eV_per_atom_of_its_element": {"Ir 5d": 0.49, "Pt 5d": 0.2, "Zn 3d": 0.008}}, "structure": {"cell": {"a": 4.319, "b": 5.314, "c": 4.834}, "sites": [["Ir", "1a", 0, 0, 0], ["Pt", "1d", 0.5, 0.5, 0.3497], ["Zn", "1b", 0, 0.5, 0.0337], ["Zn", "1c", 0.5, 0, 0.3049], ["Zn", "2g", 0, 0.2404, 0.5128], ["Zn", "2h", 0.5, 0.2534, 0.8363]], "relaxed_in": "r²SCAN", "starting_structure": "a calculated one from the Open Quantum Materials Database"}, "ground_state": {"method": "r²SCAN", "program": "our DFT code", "energy_above_hull_meV_per_atom": 14, "magnetic_order": "none"}, "notes_on_the_results": {"notes": ["Within 1.5 eV of the Fermi level the density of states, per eV and atom and averaged over about 0.1 eV, is highest (0.35) at the lower end of that range. Within 1.5 eV of the Fermi level it is lowest (0.24) at +1.25 eV.", "The rest of the states lies in shells that aren't named, such as most elements' outer s, or in no orbital, as between the atoms. At the Fermi level it is so large that the named shells are a poor description. Most metals' empty p shells aren't projected on, so their neighbours' counts and shares take in part of that weight."]}, "run_times": {"this_property": ["Our DFT code, r²SCAN single point with density of states (8 atoms, 448 k-points, 2,730-point k-mesh for the density of states): 34 s on 16 vCPUs (AMD EPYC)."]}}